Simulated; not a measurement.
{"formula": "YAg2Al2", "space_group": "P4/nmm", "property": "Bader charges", "method": {"name": "r²SCAN, with Bader's analysis of the density", "program": "our DFT code", "known_error": "In our tests on over 100 crystals, our DFT code's and VASP's mean charges of an element differed by 0.01 e in the median, and by about 0.3 e at most, in perchlorates, where our DFT code's match a calculation with all the electrons."}, "notes": ["Sites are numbered by element in the order of the structure's list, and are given only where an element's atoms differ by 0.05 e or more.", "A Bader charge is not an oxidation state: in a salt it's usually smaller, and in an alloy it also counts how the atoms share the space.", "Our own script averages the atoms' charges, and gives any maximum of the density on a bond between two like atoms of a non-metal or metalloid to those atoms.", "Electrons between the atoms, as in an electride, count as an atom's unless the density has a maximum there."], "structure": {"origin_choice": 2, "cell": {"a": 4.262, "c": 10.892}, "sites": [["Y", "2c", 0.25, 0.25, 0.2517], ["Ag", "2a", 0.75, 0.25, 0], ["Ag", "2c", 0.25, 0.25, 0.6358], ["Al", "2b", 0.75, 0.25, 0.5], ["Al", "2c", 0.25, 0.25, 0.8637]], "relaxed_in": "r²SCAN", "starting_structure": "a calculated one from the Alexandria database"}, "values": {"mean_charges_e": {"Y": 1.71, "Ag": -1.91, "Al": 1.05}, "charges_of_unlike_sites_e": {"Ag1": -1.34, "Ag2": -2.47, "Al1": 1.12, "Al2": 0.98}, "mean_basin_volumes_Å3": {"Y": 17.2, "Ag": 28.4, "Al": 12.5}}, "ground_state": {"method": "r²SCAN", "program": "our DFT code", "energy_above_hull_meV_per_atom": 53, "magnetic_order": "none"}, "run_times": {"this_property": ["Our DFT code, r²SCAN single point with Bader charges (10 atoms, 432 k-points): 23 s on 4 vCPUs (AMD EPYC)."]}}